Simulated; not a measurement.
{"formula": "Ti4NbCo", "space_group": "P4/mmm", "property": "magnetic ground state among collinear orders", "method": {"name": "r²SCAN", "program": "dft", "known_error": "On metals of V to Ni other than oxides and halides in our tests, it told rightly whether a magnet has a net moment or is an antiferromagnet in 82 of 96, made strong magnets' net moments 14% too large on average, and gave moments to 13 of 22 that have no magnetic order. Its competing phases and elements may have used any of our builds. Put on one zero, their energies agreed within 0.13 meV per atom in nine of ten, but about one magnetic run in fifty ended in another state."}, "notes": ["The moments are spins alone, and a site's is that within a sphere whose radius is about 0.4 of its atom's shortest bond.", "A label such as Ti1 counts that element's sites, in the structure's order.", "The polarisation is averaged over about 0.1 eV.", "Moments that are too large can reverse the polarisation's sign, as they do in iron.", "r²SCAN puts the magnetic metals Cr, Fe and Co too low in energy beside many of their compounds, so one that has been made can seem unstable, most of all where that element is among its competing phases.", "In our tests r²SCAN made most magnetic metals' net moments too large, a few by over half. A weak moment can be several times too large, and even a large one may not be real."], "caution": "Some of these results are doubtful; see the notes after them.", "structure": {"cell": {"a": 2.964, "c": 10.951}, "sites": [["Ti", "2g", 0, 0, 0.3628], ["Ti", "2h", 0.5, 0.5, 0.1911], ["Nb", "1a", 0, 0, 0], ["Co", "1d", 0.5, 0.5, 0.5]], "relaxed_in": "r²SCAN", "starting_structure": "a calculated one from the Alexandria database"}, "values": {"magnetic_order": "ferromagnetic", "kind_of_order_is_decided_in_this_method": false, "net_moment_μB_per_formula_unit": 0.48, "magnetisation_T": 0.058, "site_moments_μB": {"Ti1": -0.16, "Ti2": -0.04, "Co": 1.2}, "spin_polarisation_at_fermi_level_percent": 5, "list_of_orders": [{"order": "parallel spins", "energy_meV_per_magnetic_atom": 0}, {"order": "spins opposed in none of the Co–Co pairs at 2.96 Å, none at 4.19 Å and all at 10.95 Å", "energy_meV_per_magnetic_atom": 1.1}, {"order": "spins opposed in 1/4 of the Co–Co pairs at 2.96 Å, half at 4.19 Å and none at 10.95 Å", "energy_meV_per_magnetic_atom": 49}, {"order": "spins opposed in half of the Co–Co pairs at 2.96 Å, all at 4.19 Å and none at 10.95 Å", "energy_meV_per_magnetic_atom": 49}, {"order": "spins opposed in all of the Co–Co pairs at 2.96 Å, none at 4.19 Å and none at 10.95 Å", "energy_meV_per_magnetic_atom": 90}]}, "ground_state": {"method": "r²SCAN", "program": "dft", "energy_above_hull_meV_per_atom": 71}, "notes_on_the_results": {"notes": ["By their coarse meshes of k-points, the list's energies can be several meV off.", "The magnetic order is undecided, since the lowest states are too close to rank with confidence. One of them has opposed spins and no net moment, and the values are for another.", "This is the lowest state found from nine collinear starts. The list's distances and energies, per Co, are from rougher runs with fewer k-points, on the structure relaxed from parallel spins. With the two compared states relaxed and with the full k-points, the best other state lies 0.6 meV per Co higher. The list leaves out further states, from +55 up."]}}